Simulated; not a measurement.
{"formula": "Fe2RhBr8", "space_group": "Cm", "property": "magnetic ground state among collinear orders", "method": {"name": "r²SCAN+U+rVV10 (U = 2.5 eV on Fe)", "program": "dft", "known_error": "On oxides and halides with a U in our tests, it told rightly whether a magnet has a net moment or is an antiferromagnet in 158 of 184, missed measured ordered moments by 0.3 μB on average, and gave an order to 10 of 11 that really have none. Its competing phases and elements may have used any of our builds. Put on one zero, their energies agreed within 0.13 meV per atom in nine of ten, but about one magnetic run in fifty ended in another state."}, "notes": ["The moments are spins alone, and a site's is that within a sphere whose radius is about 0.4 of its atom's shortest bond.", "A label such as Fe2 counts that element's sites, in the structure's order.", "In our tests on five chlorides and bromides, the gap in r²SCAN with a U was up to 1.5 eV too narrow.", "With a U, an order of the d orbitals can distort a crystal far more than it really does."], "caution": "Some of these results are doubtful; see the notes after them.", "values": {"magnetic_order": "antiferromagnetic", "kind_of_order_is_decided_in_this_method": true, "net_moment_μB_per_formula_unit": 0.0, "site_moments_μB": {"Fe2": [3.5, -3.5], "Fe1": [3.84, -3.84], "Br4": [0.11, -0.11], "Br2": [0.05, -0.05], "Br3": [0.18, -0.18], "Br6": [0.04, -0.04], "Br5": [0.12, -0.12]}, "list_of_orders": [{"order": "the ground state's order (spins opposed in none of the Fe1–Fe2 pairs at 4.51 Å, all at 4.54 Å and none of the Fe2–Fe2 pairs at 6.29 Å)", "energy_meV_per_magnetic_atom": -4.2}, {"order": "spins opposed in none of the Fe1–Fe2 pairs at 4.51 Å, half at 4.54 Å and none of the Fe2–Fe2 pairs at 6.29 Å", "energy_meV_per_magnetic_atom": -2.7}, {"order": "spins opposed in all of the Fe1–Fe2 pairs at 4.51 Å, none at 4.54 Å and none of the Fe2–Fe2 pairs at 6.29 Å", "energy_meV_per_magnetic_atom": -2.0}, {"order": "parallel spins", "energy_meV_per_magnetic_atom": 0}]}, "structure": {"cell": {"a": 13.505, "b": 7.492, "c": 6.286, "beta": 90.12}, "sites": [["Fe", "2a", 0, 0, 0], ["Fe", "2a", 0.3256, 0, 0.8423], ["Rh", "2a", 0.1548, 0, 0.4198], ["Br", "2a", 0.3164, 0, 0.231], ["Br", "2a", 0.4934, 0, 0.7449], ["Br", "2a", 0.8351, 0, 0.0893], ["Br", "2a", 0.9931, 0, 0.6185], ["Br", "4b", 0.0859, 0.2385, 0.1778], ["Br", "4b", 0.2249, 0.2327, 0.656]], "relaxed_in": "r²SCAN+U+rVV10 (U = 2.5 eV on Fe)", "starting_structure": "a calculated one from the Open Quantum Materials Database"}, "ground_state": {"method": "r²SCAN+U+rVV10", "program": "dft", "energy_above_hull_meV_per_atom": 98}, "notes_on_the_results": {"notes": ["By their coarse meshes of k-points, the list's energies can be several meV off.", "The crystal's relaxation began in space group C2/m with 11 atoms in the primitive cell, and didn't keep that symmetry.", "Spins are parallel out to 4.51 Å, and opposed in all of the Fe1–Fe2 pairs at 4.53 Å and in none of the Fe1–Fe1 pairs at 6.29 Å. The spins form alternating (010) layers, 3.7 Å apart.", "This is the lowest state found from 18 collinear starts. The list's distances and energies, per Fe, are from rougher runs with fewer k-points, on the structure relaxed from parallel spins. With the two compared states relaxed and with the full k-points, this state lies 4.3 meV per Fe below parallel spins. The list leaves out further states, from −1.9 up.", "The electrons with a U may settle in several states, and this is the lowest that a search found in this cell. The orbitals with a U have less symmetry than the starting structure, and the atoms were free to follow."]}}